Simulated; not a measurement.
{"formula": "C3H16N6O2S3", "space_group": "C2/c", "property": "relaxed structure and formation energy", "method": {"name": "r²SCAN+rVV10", "program": "dft", "known_error": "On molecular and organic crystals with hydrogen in our tests, none with a Hubbard U, it put 14 formation energies 0.1 eV per atom below their measured enthalpies, and made volumes 5% too small, on average. Its competing phases and elements may have used any of our builds. Put on one zero, their energies agreed within 0.13 meV per atom in nine of ten, but about one magnetic run in fifty ended in another state."}, "notes": ["The hull is built from a list of measured and predicted phases of these elements, in the same method. Most of those were relaxed by a learned potential and then loosely by DFT, which in a few left the potential's cell as it was.", "The formation energy leaves out zero-point energy, which matters with so much hydrogen, and in our tests those of compounds rich in N–H bonds lay 0.06 to 0.19 eV per atom below their measured enthalpies.", "The cohesive energy is relative to free atoms, and not to free molecules.", "The groups are judged by their atoms' distances, and leave out bonds to metals.", "A label such as C1 counts that element's sites, in the structure's order.", "The formation energy is relative to graphite, H₂ molecules, O₂ molecules, N₂ molecules and orthorhombic S₈.", "In a crystal of molecules, the gap in r²SCAN+rVV10 was typically 35 to 45% narrower than by G₀W₀ in our tests."], "structure": {"cell": {"a": 7.912, "b": 8.72, "c": 16.414, "beta": 88.11}, "sites": [["C", "4e", 0, 0.1841, 0.25], ["C", "8f", 0.1251, 0.1386, 0.5637], ["H", "8f", 0.0079, 0.2257, 0.0305], ["H", "8f", 0.1122, 0.3987, 0.1181], ["H", "8f", 0.127, 0.0109, 0.7794], ["H", "8f", 0.1441, 0.086, 0.4434], ["H", "8f", 0.1952, 0.4762, 0.9624], ["H", "8f", 0.2115, 0.464, 0.3606], ["H", "8f", 0.2364, 0.1612, 0.2953], ["H", "8f", 0.2725, 0.3137, 0.0873], ["O", "8f", 0.1725, 0.3677, 0.0678], ["N", "8f", 0.084, 0.1515, 0.4862], ["N", "8f", 0.1308, 0.1055, 0.2771], ["N", "8f", 0.2442, 0.0377, 0.5823], ["S", "4e", 0, 0.3816, 0.25], ["S", "8f", 0.0244, 0.2461, 0.6382]], "relaxed_in": "r²SCAN+rVV10", "before_relaxation": {"source": "a calculated one from the Materials Project", "space_group": "C2/c", "cell": {"a": 8.311, "b": 8.773, "c": 17.462, "beta": 91.47}, "sites": [["C", "4e", 0, 0.1872, 0.25], ["C", "8f", 0.1159, 0.1469, 0.5667], ["H", "8f", 0.011, 0.2426, 0.0237], ["H", "8f", 0.1047, 0.4667, 0.0949], ["H", "8f", 0.127, 0.0091, 0.7747], ["H", "8f", 0.1274, 0.0994, 0.4522], ["H", "8f", 0.2208, 0.479, 0.9577], ["H", "8f", 0.223, 0.4612, 0.3614], ["H", "8f", 0.2306, 0.1623, 0.2939], ["H", "8f", 0.2431, 0.3446, 0.0945], ["O", "8f", 0.1636, 0.3971, 0.0614], ["N", "8f", 0.0725, 0.1625, 0.4928], ["N", "8f", 0.1284, 0.1071, 0.2753], ["N", "8f", 0.2269, 0.0411, 0.5847], ["S", "4e", 0, 0.3818, 0.25], ["S", "8f", 0.0274, 0.2559, 0.6358]]}}, "values": {"formation_energy_eV_per_atom": -0.42, "energy_above_hull_meV_per_atom": 30, "cohesive_energy_eV_per_atom": 3.89, "band_gap_eV": 3.99, "gap_is_direct": false, "least_direct_gap_eV": 4.04, "density_g_per_cm3": 1.55, "volume_Å3_per_atom": 9.43, "magnetic_order": "none", "covalent_groups_of_non_metals_per_formula_unit": {"CH4N2S": 3, "H2O": 2}, "dimensions_of_bonding": 0, "is_polar": false, "nearest_neighbours_Å": {"H–O": 0.98, "H–N": 1.01, "C–N": 1.33, "C–S": 1.72}, "neighbours": {"C1 and C2": "2 N at 1.33 Å (118° apart) and 1 S at 1.72 Å", "H1 and H5": "1 N at 1.02 Å, facing 1 O at 1.91 to 1.97 Å (N–H···O 156 to 176°)", "H2": "1 O at 0.98 Å, facing 1 S at 2.32 Å (O–H···S 159°)", "H3 and H6": "1 N at 1.01 to 1.02 Å, facing 1 S at 2.61 to 2.71 Å (N–H···S 142 to 153°)", "H4": "1 N at 1.01 Å, facing 1 O at 2.40 Å (N–H···O 140°)", "H7": "1 N at 1.02 Å, facing 1 S at 2.36 Å (N–H···S 168°)", "H8": "1 O at 0.98 Å, facing 1 S at 2.25 Å (O–H···S 165°)", "O": "2 H at 0.98 Å (104° apart)", "N1, N2 and N3": "2 H at 1.01 to 1.02 Å (119 to 120° apart) and 1 C at 1.33 Å", "S1 and S2": "1 C at 1.72 Å"}, "lowest_mixture_of_other_formulas": [{"formula": "NH4CH2O2N", "space_group": "Ibam", "share_of_atoms": 0.367, "formation_energy_eV_per_atom": -0.731, "structure_is_from": "the Materials Project"}, {"formula": "(NH4)2S5", "space_group": "P2_1/c", "share_of_atoms": 0.25, "formation_energy_eV_per_atom": -0.3, "structure_is_from": "the Materials Project"}, {"formula": "(NH4)2S", "space_group": "Fm-3m", "share_of_atoms": 0.183, "formation_energy_eV_per_atom": -0.377, "structure_is_from": "OQMD"}, {"formula": "C3H6N6", "space_group": "P2_1/c", "share_of_atoms": 0.167, "formation_energy_eV_per_atom": -0.23}, {"formula": "C", "share_of_atoms": 0.033}], "energy_above_that_mixture_meV_per_atom": 30}, "notes_on_the_results": {"notes": ["DFT reaches this structure both by itself and after a learned potential has taken the relaxation's first steps. No distortion of lower symmetry was looked for, except any that an order of spins or orbitals brings, so the crystal may be unstable against one.", "The strongest bonds, judged by their lengths, form separate CH₄N₂S and H₂O groups, and the shortest contact between those is H–O at 1.91 Å. Between atoms other than H it is O–N at 2.93 Å.", "No moments survive from a start with parallel spins.", "The band gap is indirect, from the zone-boundary point k = (0, 1, 0) to a point near k = (0.33, 0.28, 0.37). The least direct gap lies at a point near k = (0.27, 0.26, 0.36). Here k is in the reciprocal axes of the conventional cell."]}, "run_times": {"relaxation_and_ground_state": ["The learned potential PET-MAD, first guess at the structure, which DFT may not use (60 atoms): 35 s on 4 vCPUs (AMD EPYC).", "r²SCAN+rVV10 single point, 2 runs (60 atoms, 16 k-points, spin-polarised): 10 to 15 s each on 16 vCPUs (AMD EPYC).", "r²SCAN+rVV10 relaxation, 4 runs (60 atoms): from 9 s (16 k-points, 2 steps) to 23 s (16 k-points, 11 steps) on 16 vCPUs (AMD EPYC), summing to 69 s.", "r²SCAN+rVV10 single point with band energies, 3 runs (60 atoms, 16 k-points): from 13 s to 15 s (both of those: bands at 30 k-points) on 16 vCPUs (AMD EPYC), summing to 43 s.", "Together these used 39 vCPU-minutes."]}}